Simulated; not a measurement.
{"formula": "C20H20N6O8Zn", "space_group": "P-1", "property": "band gap under pressure", "method": {"name": "r²SCAN+rVV10, from cells of slightly less and more volume with the shape and atoms relaxed, at 0 K", "program": "dft", "known_error": "In our tests of r²SCAN on nine mostly stiff crystals without moments, the gap's dE/d ln V was on average 1.0 eV from the measured one and its dE/dP 7 meV per GPa, though a soft crystal's error per GPa can be many times that."}, "notes": ["Its molecules, chains or layers are only weakly bound to one another, so the modulus, and any slope per GPa, is rough.", "The remaining notes are on the crystal's structure and ground state.", "In a crystal of molecules, the gap in r²SCAN+rVV10 was typically 35 to 45% narrower than by G₀W₀ in our tests."], "caution": "Some of these results are doubtful; see the notes after them.", "values": {"gap_slope_with_pressure_meV_per_GPa": -73.9, "gap_slope_with_log_volume_eV": 1.49, "least_direct_gap_slope_with_log_volume_eV": null, "hydrostatic_bulk_modulus_GPa": 20.1}, "structure": {"cell": {"a": 6.204, "b": 6.762, "c": 12.774, "alpha": 100.28, "beta": 92.47, "gamma": 113.64}, "sites": [["Zn", "1a", 0, 0, 0], ["C", "2i", 0.0348, 0.1084, 0.2419], ["C", "2i", 0.1303, 0.1495, 0.3475], ["C", "2i", 0.1885, 0.6779, 0.4054], ["C", "2i", 0.2122, 0.6582, 0.2062], ["C", "2i", 0.318, 0.6872, 0.3185], ["C", "2i", 0.3742, 0.2152, 0.3706], ["C", "2i", 0.401, 0.202, 0.1831], ["C", "2i", 0.4447, 0.2711, 0.6579], ["C", "2i", 0.4841, 0.2513, 0.4812], ["C", "2i", 0.4886, 0.7539, 0.7136], ["O", "2i", 0.0111, 0.4256, 0.8138], ["O", "2i", 0.1989, 0.8131, 0.9693], ["O", "2i", 0.2509, 0.2815, 0.9497], ["O", "2i", 0.3557, 0.7226, 0.1399], ["N", "2i", 0.166, 0.1297, 0.1605], ["N", "2i", 0.286, 0.7095, 0.5053], ["N", "2i", 0.3445, 0.2407, 0.5589], ["H", "2i", 0.0026, 0.6483, 0.3947], ["H", "2i", 0.0172, 0.1284, 0.4106], ["H", "2i", 0.1542, 0.9468, 0.7802], ["H", "2i", 0.114, 0.6735, 0.917], ["H", "2i", 0.1675, 0.339, 0.9049], ["H", "2i", 0.2527, 0.7717, 0.0336], ["H", "2i", 0.298, 0.6959, 0.699], ["H", "2i", 0.333, 0.2659, 0.7215], ["H", "2i", 0.3912, 0.2862, 0.9162], ["H", "2i", 0.5019, 0.2183, 0.1156]], "relaxed_in": "r²SCAN+rVV10", "starting_structure": "a measured one from the Crystallography Open Database"}, "ground_state": {"method": "r²SCAN+rVV10", "program": "dft", "energy_above_hull_meV_per_atom": 184, "band_gap_eV": 2.84, "magnetic_order": "none"}, "notes_on_the_results": {"notes": ["With 2% less and more volume (steps of 0.02 in ln V), and the shape and atoms relaxed, the pressure changes by +0.44 and −0.37 GPa, which is a bulk modulus of 20.1 GPa. Each 1% of volume changes a by 0.26%, b by 0.55% and c by 0.02%, and the angles too.", "The r²SCAN+rVV10 gap changes by −32 meV when squeezed and by +27 meV when stretched, so dE/d ln V is 1.49 eV and dE/dP is −73.9 meV per GPa.", "The least direct gap changes by −51 meV when squeezed and by +25 meV when stretched. Those make no single slope. The squeezed side alone gives a dE/d ln V of 2.53 eV and the stretched side 1.26, and neither counts as a result."]}, "run_times": {"this_property": ["r²SCAN+rVV10 relaxation in a fixed cell, 11 runs (55 atoms, 96 k-points): from 39 s (1 step) to 2.8 min (9 steps) on 16 vCPUs (Intel Xeon), summing to 19 min.", "r²SCAN+rVV10 single point with band energies, 3 runs (55 atoms, 24 k-points): from 33 s (bands at 62 k-points) to 44 s (bands at 61 k-points) on 16 vCPUs (Intel Xeon), summing to 1.9 min.", "Together these used 5.6 vCPU-hours."]}}